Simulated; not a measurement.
{"formula": "Am4ZrO10", "space_group": "R-3m", "property": "relaxed structure and formation energy", "method": {"name": "r²SCAN", "program": "dft", "known_error": "On compounds of Pa to Cm in our tests, with or without rVV10, it missed over 50 measured formation enthalpies by 0.07 to 0.08 eV per atom and 147 volumes by 2.2% on average."}, "notes": ["DFT took every step of the relaxation. No distortion of lower symmetry was looked for, except any that an order of spins or orbitals brings, so the crystal may be unstable against one.", "The values with spin–orbit coupling rest on a further run, with no atom moved and the spins started along c. All the others leave it out. With Pa to Cm we haven't tested the coupling's effect on the formation energy against measurement, and it can differ much between functionals and between programs.", "The hull is built from a list of measured and predicted phases of these elements, in the same method. Most of those were relaxed by a learned potential and then loosely by DFT, which in a few left the potential's cell as it was.", "In our tests the cohesive energies of 22 transition metals missed by 0.4 eV per atom on average, and a compound carries its elements' errors in proportion.", "In our tests the cohesive energies of Th to Cm missed by up to 1 eV per atom.", "The density takes Am's mass number as 243.", "The states at the Fermi level are averaged over about 0.1 eV.", "A label such as Am1 counts that element's sites, in the structure's order.", "Nearly all the compounds of Am from which the hull is built are copies of like elements' compounds, so a missing competing phase is likelier than usual.", "A partly filled 5f shell has several states in r²SCAN, and a calculation can end in one that is up to 0.1 eV per atom above the lowest, with another gap and another ranking of the magnetic orders. In our tests against measurement, r²SCAN bound trivalent americium too weakly, by about 0.8 eV for each Am atom, and tetravalent by 0.4. So it can make americium divalent where it really isn't.", "The moments on americium are the spins alone, without the orbital moment, which opposes the spin and is usually as large or larger. The real moments on americium, and their order, may be quite different, or they may vanish.", "Americium has no stable isotope, so this crystal is radioactive.", "r²SCAN can give a metal moments that are too large, or that the real one lacks, and can choose the wrong order."], "caution": "Some of these results are doubtful; see the notes after them.", "values": {"formation_energy_eV_per_atom": -3.19, "energy_above_hull_meV_per_atom": 32, "cohesive_energy_eV_per_atom": 6.07, "band_gap_eV": 0.0, "states_at_fermi_level_per_eV_per_atom": 0.59, "unenhanced_sommerfeld_coefficient_mJ_per_K2_per_mol_of_atoms": 1.39, "density_g_per_cm3": 10.76, "volume_Å3_per_atom": 12.58, "magnetic_order": "ferromagnetic", "kind_of_order_is_decided_in_this_method": false, "net_moment_μB_per_formula_unit": 20.0, "formation_energy_with_spin_orbit_eV_per_atom": -3.287, "band_gap_with_spin_orbit_eV": 0.0, "states_at_fermi_level_with_spin_orbit_per_eV_per_atom": 0.73, "dimensions_of_bonding": 3, "is_polar": false, "nearest_neighbours_Å": {"Zr–O": 2.17, "Am–O": 2.31}, "neighbours": {"Am1 and Am2": "8 O at 2.31 to 2.37 Å [AmO₈ cube]", "Zr": "8 O (2 at 2.17 and 6 at 2.27 Å) [ZrO₈ cube]", "O1": "1 Zr at 2.17 Å and 3 Am at 2.32 Å", "O2, O3 and O5": "4 Am at 2.31 to 2.37 Å", "O4": "3 Zr at 2.27 Å and 1 Am at 2.32 Å"}, "shortest_distances_of_other_pairs_Å": {"Am–Zr": 3.68, "Am–Am": 3.76, "Zr–Zr": 3.76}, "lowest_mixture_of_other_formulas": [{"formula": "AmO2", "space_group": "Fm-3m", "share_of_atoms": 0.8, "formation_energy_eV_per_atom": -3.092}, {"formula": "ZrO2", "space_group": "P2_1/c", "share_of_atoms": 0.2, "formation_energy_eV_per_atom": -3.742, "structure_is_from": "the Materials Project"}], "energy_above_that_mixture_meV_per_atom": 32}, "structure": {"cell": {"a": 3.761, "c": 46.212}, "sites": [["Am", "6c", 0, 0, 0.2007], ["Am", "6c", 0, 0, 0.3977], ["Zr", "3a", 0, 0, 0], ["O", "6c", 0, 0, 0.0469], ["O", "6c", 0, 0, 0.1498], ["O", "6c", 0, 0, 0.2516], ["O", "6c", 0, 0, 0.3475], ["O", "6c", 0, 0, 0.4489]], "relaxed_in": "r²SCAN", "before_relaxation": {"source": "a guess, made by putting other elements into another crystal's structure, with its cell estimated from like compounds, by learned potentials and a fit to DFT's volumes", "space_group": "R-3m", "cell": {"a": 3.781, "c": 45.963}, "sites": [["Am", "6c", 0, 0, 0.2009], ["Am", "6c", 0, 0, 0.3971], ["Zr", "3a", 0, 0, 0], ["O", "6c", 0, 0, 0.0462], ["O", "6c", 0, 0, 0.1496], ["O", "6c", 0, 0, 0.2524], ["O", "6c", 0, 0, 0.347], ["O", "6c", 0, 0, 0.4486]]}}, "notes_on_the_results": {"notes": ["Through its 8 O, Am1 shares edges with 12 Am. Through its 8 O, Am2 shares edges with 9 Am and 3 Zr. Through its 8 O, Zr shares edges with 6 Am and 6 Zr.", "The formation energy is relative to distorted double hcp Am (antiferromagnetic in r²SCAN, unlike the real metal), ω-Zr (lower in r²SCAN than its usual form) and O₂ molecules.", "Another structure of this formula, one built by analogy with a form of U₄ZrO₁₀, in space group P1, lies 1 meV per atom above the crystal, which counts as a tie, and has nearly the same volume.", "The relaxed crystal is itself among the listed phases, one built by analogy with a form of Ce₄ZrO₁₀.", "The magnetic order is undecided, since the lowest states are too close to rank with confidence.", "r²SCAN puts the filled 5f levels of americium too high and the empty ones too low, which can close a gap, and then makes its magnetic order unreliable. Such salts are usually insulators, so the real crystal may well have a gap."]}, "run_times": {"relaxation_and_ground_state": ["r²SCAN single point, 10 runs (15 atoms, spin-polarised): from 37 s (64 k-points) to 91 s (169 k-points, light settings) on 4 vCPUs (Intel Xeon), summing to 9.4 min.", "r²SCAN single point, 13 runs (spin-polarised): from 12 s (15 atoms, 121 k-points, light settings) to 2.0 min (30 atoms, 98 k-points, light settings) on 16 vCPUs, summing to 11 min.", "r²SCAN single point (60 atoms, 400 k-points, spin-polarised, light settings): 7.4 min on 32 vCPUs (Intel Xeon).", "r²SCAN relaxation (15 atoms, 200 k-points, spin-polarised, 7 steps): 39 s on 16 vCPUs (AMD EPYC).", "r²SCAN single point with band energies, 2 runs (15 atoms, 578 k-points, spin-polarised): 23 s (bands at 21 k-points) and 33 s (bands at 148 k-points) on 16 vCPUs (AMD EPYC).", "r²SCAN single point with density of states (15 atoms, 121 k-points, 968-point k-mesh for the density of states, spin-polarised): 36 s on 16 vCPUs (Intel Xeon).", "r²SCAN+SOC single point with density of states (15 atoms, 121 k-points, 968-point k-mesh for the density of states): 4.2 min on 16 vCPUs (Intel Xeon).", "Together these used 9.2 vCPU-hours."]}}